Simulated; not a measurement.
{"formula": "Bi2Co2O7", "space_group": "Fd-3m", "property": "Bader charges", "method": {"name": "r²SCAN+U (U = 2.3 eV on Co), with Bader's analysis of the density", "program": "our DFT code", "known_error": "In our tests on over 100 crystals, our DFT code's and VASP's mean charges of an element differed by 0.01 e in the median, and by about 0.3 e at most, in perchlorates, where our DFT code's match a calculation with all the electrons."}, "notes": ["Sites are numbered by element in the order of the structure's list, and are given only where an element's atoms differ by 0.05 e or more.", "A Bader charge is not an oxidation state: in a salt it's usually smaller, and in an alloy it also counts how the atoms share the space.", "Our own script averages the atoms' charges, and gives any maximum of the density on a bond between two like atoms of a non-metal or metalloid to those atoms.", "Electrons between the atoms, as in an electride, count as an atom's unless the density has a maximum there.", "The values leave out spin–orbit coupling.", "The remaining notes are on the crystal's structure and ground state.", "r²SCAN+U can choose the wrong magnetic order, or give one to a crystal that really has none."], "caution": "The crystal's structure or ground state is in some doubt; see the notes after the results.", "values": {"mean_charges_e": {"Bi": 2.11, "Co": 1.58, "O": -1.05}, "charges_of_unlike_sites_e": {"O1": -1.25, "O2": -1.02}, "mean_basin_volumes_Å3": {"Bi": 15.1, "Co": 7.4, "O": 11.2}}, "structure": {"origin_choice": 2, "cell": {"a": 9.952}, "sites": [["Bi", "16c", 0, 0, 0], ["Co", "16d", 0.5, 0.5, 0.5], ["O", "8a", 0.125, 0.125, 0.125], ["O", "48f", 0.4239, 0.125, 0.125]], "relaxed_in": "r²SCAN+U (U = 2.3 eV on Co)", "starting_structure": "a guess, made by putting other elements into another crystal's structure, and relaxing or resizing it with learned potentials"}, "ground_state": {"method": "r²SCAN+U", "program": "our DFT code", "energy_above_hull_meV_per_atom": 154, "magnetic_order": "ferromagnetic"}, "notes_on_the_results": {"notes": ["The remaining notes are on the crystal's structure and ground state.", "The crystal comes out as a metal with its U, which suits insulators: a U favours moments, and an order of charges or orbitals that would open a gap can be missed."]}, "run_times": {"this_property": ["Our DFT code, r²SCAN+U single point with Bader charges (22 atoms, 7×7×7 k-mesh, spin-polarised): 25 s on 16 vCPUs (AMD EPYC)."]}}